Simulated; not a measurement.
{"formula": "K2CeNp2S6", "space_group": "C2/m", "property": "Mössbauer parameters", "of": {"nucleus": "237Np"}, "method": {"name": "r²SCAN+rVV10", "program": "dft", "known_error": "In our tests its isomer shifts missed 6 measured ones by 6 mm/s on average, of a range of 92."}, "notes": ["The parameters are for atoms at rest. They are calculated with harder PAW data than usual. Velocities are for the γ ray of 59.54 keV. The coupling is eQVzz, for the ground level's tabulated quadrupole moment Q of +3886 mb (Stone, IAEA, INDC(NDS)-0833, 2021).", "The isomer shift is against NpAl₂, from the density at the nucleus by a straight line that is fitted to the measured shifts of 6 sites. So few sites, of which only one is in a metal, make the known error itself unsure. The one of Np(VI) was missed by 16 mm/s when it was left out of the fit. We haven't compared this nucleus's calculated couplings with measured ones.", "Spin–orbit coupling is left out, which can move the gradients at and beside Ce and Np. In our tests it moved some heavy elements' by next to nothing, and Bi's in Bi₂Se₃ by over half.", "The gradients are those of the magnetic state, whose order, uneven filling of the orbitals or slight distortion can give a site a gradient or an asymmetry that the structure's symmetry forbids.", "The remaining notes are on the crystal's structure and ground state.", "r²SCAN leaves the 4f electron of trivalent Ce at the Fermi level, which can make an insulator a metal. A partly filled 4f shell has several states in r²SCAN, and a calculation can end in one that is up to 0.1 eV per atom above the lowest.", "A partly filled 5f shell has several states in r²SCAN, and a calculation can end in one that is up to 0.1 eV per atom above the lowest, with another gap and another ranking of the magnetic orders.", "The ground state's moments on neptunium are the spins alone, without the orbital moments that spin–orbit coupling brings. The real moments on neptunium, and their order, may be quite different, or they may vanish.", "r²SCAN puts the filled 5f levels of neptunium too high and the empty ones too low, so the real gap may be much wider than r²SCAN's.", "With spin–orbit coupling a gap in r²SCAN+rVV10 is usually too narrow, so it needn't be nearer the real one than the gap without.", "r²SCAN+rVV10 can choose the wrong magnetic order, or give one to a crystal that really has none."], "caution": "The crystal's structure or ground state is in some doubt; see the notes after the results.", "structure": {"cell": {"a": 7.088, "b": 12.276, "c": 7.706, "beta": 107.75}, "sites": [["K", "4g", 0, 0.1671, 0], ["Ce", "2c", 0, 0, 0.5], ["Np", "4h", 0, 0.3345, 0.5], ["S", "4i", 0.2639, 0, 0.299], ["S", "8j", 0.2316, 0.1683, 0.6997]], "relaxed_in": "r²SCAN+rVV10", "starting_structure": "a calculated one from the Alexandria database"}, "values": {"sites": {"Np": {"isomer_shift_mm_per_s": 14, "quadrupole_coupling_mm_per_s": null}}}, "ground_state": {"method": "r²SCAN+rVV10", "program": "dft", "energy_above_hull_meV_per_atom": 38, "magnetic_order": "ferromagnetic", "kind_of_order_is_decided_in_this_method": false}, "notes_on_the_results": {"notes": ["At Np the calculation gives a quadrupole coupling eQVzz of +36.79 mm/s, from Vzz = +18.8 at 60° to its shortest bond (to S) and η = 0.08, with Vzz in 10²¹ V/m².", "No quadrupole coupling is given as a value, since the f shell may be partly filled, and this calculation can't be relied on for which of its orbitals are filled.", "No hyperfine field is given, since at Np it usually comes mostly from the 5f electrons' orbital moment, which needs spin–orbit coupling.", "The remaining notes are on the crystal's structure and ground state.", "The magnetic order is undecided, since the lowest states are too close to rank with confidence."]}, "run_times": {"this_property": ["r²SCAN+rVV10 single point with electric field gradients (11 atoms, 162 k-points, spin-polarised, 800 eV cutoff): 5.3 min on 16 vCPUs (Intel Xeon)."]}}